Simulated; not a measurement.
{"formula": "TlInAl2Cl8", "space_group": "R-3", "property": "relaxed structure and formation energy", "method": {"name": "r²SCAN+rVV10", "program": "our DFT code"}, "notes": ["A learned potential took the relaxation's first steps, and DFT finished it. No distortion of lower symmetry was looked for, except any that an order of spins or orbitals brings, so the crystal may be unstable against one.", "The values with spin–orbit coupling rest on a further run, with no atom moved. All the others leave it out. In our tests on six compounds, our DFT code and VASP differed by 0.01 eV per atom on average in the coupling's effect on the formation energy.", "The hull is built from a list of measured and predicted phases of these elements, in the same method. Most of those were relaxed by a learned potential and then loosely by DFT, which in a few left the potential's cell as it was.", "Without spin–orbit coupling, which lowers free atoms of Tl, Pb, Bi and Po, the cohesive energy is too high.", "A label such as Cl1 counts that element's sites, in the structure's order.", "The formation energy is relative to hcp Tl, fcc In, fcc Al and Cl₂ molecules.", "Our list of phases has no other structure of this formula, so none was compared.", "Without spin–orbit coupling, the gap in r²SCAN+rVV10 of a halide of Tl or Pb is typically about 10% too narrow.", "With spin–orbit coupling a gap in r²SCAN+rVV10 is usually too narrow, so it needn't be nearer the real one than the gap without."], "values": {"formation_energy_eV_per_atom": -1.648, "energy_above_hull_meV_per_atom": 10, "cohesive_energy_eV_per_atom": 3.56, "band_gap_eV": 4.45, "gap_is_direct": false, "least_direct_gap_eV": 4.57, "density_g_per_cm3": 3.22, "volume_Å3_per_atom": 28.18, "magnetic_order": "none", "formation_energy_with_spin_orbit_eV_per_atom": -1.63, "band_gap_with_spin_orbit_eV": 4.1, "least_direct_gap_with_spin_orbit_eV": 4.11, "dimensions_of_bonding": 3, "is_polar": false, "nearest_neighbours_Å": {"Al–Cl": 2.14, "In–Cl": 3.24, "Tl–Cl": 3.34}, "neighbours": {"Tl": "12 Cl (6 at 3.34 and 6 at 3.85 Å)", "In": "6 Cl at 3.24 Å [InCl₆ octahedron, angles 86 to 94°]", "Al": "4 Cl (1 at 2.14 and 3 at 2.15 Å) [AlCl₄ tetrahedron]", "Cl1": "1 Al at 2.14 Å and 3 Tl at 3.85 Å", "Cl2": "1 Al at 2.15 Å, 1 In at 3.24 Å and 1 Tl at 3.34 Å"}, "lowest_mixture_of_other_formulas": [{"formula": "InAlCl4", "space_group": "P2_1/c", "share_of_atoms": 0.5, "formation_energy_eV_per_atom": -1.61, "structure_is_by_analogy": true}, {"formula": "TlAlCl4", "space_group": "P2_1/c", "share_of_atoms": 0.5, "formation_energy_eV_per_atom": -1.705, "structure_is_by_analogy": true}], "energy_above_that_mixture_meV_per_atom": 10}, "structure": {"cell": {"a": 6.667, "c": 26.36}, "sites": [["Tl", "3a", 0, 0, 0], ["In", "3b", 0, 0, 0.5], ["Al", "6c", 0, 0, 0.2602], ["Cl", "6c", 0, 0, 0.3412], ["Cl", "18f", -0.0008, 0.4112, 0.4344]], "relaxed_in": "r²SCAN+rVV10", "before_relaxation": {"source": "a calculated one from the Alexandria database", "space_group": "R-3", "cell": {"a": 6.844, "c": 28.226}, "sites": [["Tl", "3a", 0, 0, 0], ["In", "3b", 0, 0, 0.5], ["Al", "6c", 0, 0, 0.2591], ["Cl", "6c", 0, 0, 0.3351], ["Cl", "18f", 0.0086, 0.4053, 0.4332]]}}, "notes_on_the_results": {"notes": ["Through its 12 Cl, Tl shares edges with 6 Tl and 6 Al, and corners with 6 In. Through its 6 Cl, In shares corners with 6 Tl and 6 Al. Through its 4 Cl, Al shares edges with 3 Tl, and corners with 3 In.", "No moments survive from a start with parallel spins.", "The band gap is indirect, from Γ to the zone-boundary point k = (0, 0, 1.5). The least direct gap lies at Γ. Here k is in the reciprocal axes of the conventional cell."], "on_the_method": {"known_error": "On compounds with a large volume per atom in our tests, it missed measured formation enthalpies by 0.06 eV per atom and volumes by 1.7% on average. Its competing phases and elements may have used any of our builds. Put on one zero, their energies agreed within 0.13 meV per atom in nine of ten, but about one magnetic run in fifty ended in another state."}}, "run_times": {"relaxation_and_ground_state": ["The learned potential PET-MAD, first guess at the structure, which DFT may not use (12 atoms): 14 s on 4 vCPUs (AMD EPYC).", "Our DFT code, r²SCAN+rVV10 single point, 2 runs (12 atoms): 8 s (25 k-points) and 18 s (32 k-points, spin-polarised) on 4 vCPUs (Intel Xeon).", "Our DFT code, r²SCAN+rVV10 relaxation, 2 runs (12 atoms): 9 s (32 k-points, 7 steps) and 11 s (196 k-points, 2 steps) on 16 vCPUs (Intel Xeon).", "Our DFT code, r²SCAN+rVV10 single point with band energies (12 atoms, 32 k-points, bands at 50 k-points): 6 s on 16 vCPUs (Intel Xeon).", "Our DFT code, r²SCAN+rVV10 single point with band energies (12 atoms, 32 k-points, bands at 21 k-points): 12 s on 4 vCPUs (Intel Xeon).", "Our DFT code, r²SCAN+rVV10+SOC single point with band energies, 2 runs (12 atoms, 25 k-points): 5 s (bands at 9 k-points) and 12 s (with a search for the band edges over many further k-points) on 16 vCPUs.", "Together these used 15 vCPU-minutes."]}}